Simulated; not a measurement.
{"formula": "PuReB4", "space_group": "Pbam", "property": "orbital make-up of the electronic states", "method": {"name": "r²SCAN, with Löwdin's projections of the states", "program": "our DFT code", "known_error": "In our tests on 61 crystals, our DFT code and VASP agreed within 0.05 eV on a centre and 1 point on a share nine times in ten, but another choice of orbitals often changes a share by 10 to 60% of itself, and typically moves a centre by 0.1 eV, or by 0.3 for an early metal's d and 0.7 for a metal's p."}, "notes": ["Our DFT code projects the states on free atoms' orbitals, made orthogonal by Löwdin's method, and our own script averages over energy, so counts and shares are approximate.", "A shell's centre is the mean energy of the middle 80% of its filled states, over all its element's atoms, and its marks are the means around their 10% and 90% points. Its count includes its share of the bonds, so a formally empty shell has one too.", "Energies are from the Fermi level, and states are counted down to −12 eV, or −17 for Pu 6d and B 2p. A shell may have gaps between its marks, so its centre is a mean and needn't be a level. Weight in a distant band can pull a mark far out, and the centre too.", "In reality the 5f states of Pu are much changed by spin–orbit coupling and by correlation, which are left out, so their figures are only a rough guide.", "Densities of states are of both spins, and are converged to about 5%, except beside narrow peaks and in dips. Those at the Fermi level are averaged over about 0.1 eV, so beside a steep edge they take in its tail.", "The rest of the states lies in shells that aren't named, such as most elements' outer s, or in no orbital, as between the atoms. Most metals' empty p shells aren't projected on, so their neighbours' counts and shares take in part of that weight.", "The d shell of Pu is wide enough to take in part of the neighbours' states, so its weight in the filled states and at the Fermi level can be too high.", "These states are calculated without spin–orbit coupling, which would split Re 5d.", "The remaining notes are on the crystal's structure and ground state.", "A partly filled 5f shell has several states in r²SCAN, and a calculation can end in one that is up to 0.1 eV per atom above the lowest, with another gap and another ranking of the magnetic orders. In our tests, r²SCAN's volumes for metals with moments on plutonium ran from 6% too small to 10% too large.", "The ground state's moments on plutonium are the spins alone, without the orbital moments that spin–orbit coupling brings. The real moments on plutonium, and their order, may be quite different, and in many such metals they vanish.", "DFT can miss strong correlation in the 5f bands of plutonium, so the real states at the Fermi level may be quite different.", "r²SCAN can give a metal moments that are too large, or that the real one lacks, and can choose the wrong order."], "values": {"filled_shells": {"Pu 6d": {"electrons_per_atom": 2.4, "centre_eV": -4.6, "lower_mark_eV": -10.5, "upper_mark_eV": -1.1}, "Pu 5f": {"electrons_per_atom": 5.2, "centre_eV": -1.03, "lower_mark_eV": -2.8, "upper_mark_eV": -0.3}, "Re 5d": {"electrons_per_atom": 5.6, "centre_eV": -3.34, "lower_mark_eV": -7.5, "upper_mark_eV": -0.6}, "B 2p": {"electrons_per_atom": 2.4, "centre_eV": -4.66, "lower_mark_eV": -9.5, "upper_mark_eV": -1.9}}, "states_at_the_fermi_level_per_eV_per_atom": 0.26, "mean_states_per_eV_per_atom_in_ranges_from_the_fermi_level": {"−1.5 to 0 eV": 0.7, "−0.3 to 0 eV": 0.58, "0 to 0.3 eV": 0.31, "0 to 1.5 eV": 0.43}, "shares_at_the_fermi_level_percent": {"Pu 5f": 58, "Re 5d": 24, "B 2p": 10, "Pu 6d": 6, "the rest": 2}, "states_at_the_fermi_level_per_eV_per_atom_of_its_element": {"Pu 6d": 0.093, "Pu 5f": 0.9, "Re 5d": 0.38, "B 2p": 0.039}}, "structure": {"cell": {"a": 5.983, "b": 11.591, "c": 3.608}, "sites": [["Pu", "4g", 0.1261, 0.1502, 0], ["Re", "4g", 0.1344, 0.4107, 0], ["B", "4h", 0.0247, 0.6916, 0.5], ["B", "4h", 0.1137, 0.5469, 0.5], ["B", "4h", 0.1369, 0.9683, 0.5], ["B", "4h", 0.2136, 0.8142, 0.5]], "relaxed_in": "r²SCAN", "starting_structure": "a calculated one from the Materials Project"}, "ground_state": {"method": "r²SCAN", "program": "our DFT code", "energy_above_hull_meV_per_atom": 0, "magnetic_order": "antiferromagnetic"}, "notes_on_the_results": {"notes": ["Within 1.5 eV of the Fermi level the density of states, per eV and atom and averaged over about 0.1 eV, is highest (0.89) at −1.20 eV. It stays above half of that from −1.58 to −0.08 eV, which reaches beyond those 1.5 eV. Within 1.5 eV of the Fermi level it is lowest (0.24) at +0.05 eV.", "The remaining notes are on the crystal's structure and ground state.", "Spin–orbit coupling takes the ground state's density of states at the Fermi level from 0.26 to 0.41 per eV per atom."]}, "run_times": {"this_property": ["Our DFT code, r²SCAN single point with density of states (48 atoms, 6×6×6 k-mesh, 11×11×11 k-mesh for the density of states, spin-polarised): 12 min on 16 vCPUs (AMD EPYC)."]}}